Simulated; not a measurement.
{"formula": "CdMn2(P2O7)2", "space_group": "P-1", "property": "refractive index and optical absorption", "method": {"name": "r²SCAN+U by independent particles, moved to HSE06's gap, without excitons, local fields, phonons or spin–orbit coupling", "program": "dft", "known_error": "We have no test on magnets, and in our tests on 54 other crystals with direct gaps over 1.2 eV, it missed the refractive index measured below the gap by 3% on average."}, "notes": ["In a magnet one shift for all transitions is crude, and those within an ion's own shell, which colour many such crystals, are missing.", "The onsets share the error of HSE06's gap. In our tests on 44 magnetic insulators of 3d metals, HSE06 missed the measured gap, mostly an edge of absorption, by 0.7 eV on average, and was usually too wide.", "The remaining notes are on the crystal's structure and ground state.", "In our tests on oxides, the gap in r²SCAN with a U missed measured ones by 0.5 eV on average, and was about as often too wide as too narrow.", "r²SCAN+U can choose the wrong magnetic order, or give one to a crystal that really has none."], "caution": "Some of these results are doubtful; see the notes after them.", "values": {"refractive_index_at_long_wavelengths": 1.75, "electronic_permittivity": 3.05, "refractive_index_at_589_nm": 1.78, "refractive_index_at_589_nm_by_polarisation": {"at 44° from c": 1.7, "at 56° from b": 1.77, "at 46° from a": 1.87}, "birefringence_at_long_wavelengths": 0.137, "birefringence_at_589_nm": 0.164, "abbe_number": 29, "onset_of_direct_absorption_at_1_per_μm_eV": 3.4, "onset_above_band_gap_eV": 0.13, "onset_of_direct_absorption_at_10_per_μm_eV": 4.3, "direct_absorption_at_589_nm_per_μm": 0, "efficiency_of_an_ideal_solar_cell_0.5_μm_thick_by_direct_absorption_percent": 1.4}, "structure": {"cell": {"a": 4.757, "b": 7.078, "c": 7.863, "alpha": 85.93, "beta": 85.97, "gamma": 70.81}, "sites": [["Cd", "1a", 0, 0, 0], ["Mn", "1b", 0, 0, 0.5], ["Mn", "1e", 0.5, 0.5, 0], ["P", "2i", 0.0336, 0.3818, 0.2434], ["P", "2i", 0.4027, 0.2044, 0.7247], ["O", "2i", 0.0875, 0.2125, 0.375], ["O", "2i", 0.1, 0.6617, 0.9166], ["O", "2i", 0.2027, 0.0737, 0.7414], ["O", "2i", 0.1989, 0.4298, 0.6747], ["O", "2i", 0.3224, 0.427, 0.2017], ["O", "2i", 0.3778, 0.832, 0.4278], ["O", "2i", 0.4612, 0.7908, 0.1057]], "relaxed_in": "r²SCAN+U (U = 1.7 eV on Mn)", "starting_structure": "a guess, made by putting other elements into another crystal's structure, and relaxing or resizing it with learned potentials"}, "ground_state": {"method": "r²SCAN+U", "program": "dft", "energy_above_hull_meV_per_atom": 0, "magnetic_order": "antiferromagnetic"}, "notes_on_the_results": {"notes": ["Every transition is moved up by 1.53 eV, which makes the least direct gap 3.27 eV, as in HSE06. That is also its band gap.", "The transition across r²SCAN+U's least direct gap is forbidden or nearly so: its Kane energy 2|p|²/m is under 0.01 eV. No transition at that point up to 3.0 eV higher has a mean Kane energy of 1 eV.", "Some polarisation reaches 1 per μm at 3.33 eV, but from 3.72 to 3.93 eV none does, and only at 4.10 eV do they all. The first polarisation lies at 50° from a and the last at 32° from c, 82° apart. In between, the strongest absorption falls back to 0.07 per μm, at 3.75 eV.", "Up to 10 eV, the mean ε₂, smoothed by 0.1 eV, has 5 peaks, of which the lowest in energy and the most prominent are 0.32 at 3.6 eV, 0.94 at 4.4 eV, 1.9 at 6.9 eV and 1.5 at 8.4 eV.", "A weaker band lies below the main absorption, and the onset at 1 per μm may be either's."]}, "run_times": {"this_property": ["HSE06 single point with band energies (42 atoms, 20 k-points, bands at 6 k-points, spin-polarised): 65 s on 32 vCPUs (AMD EPYC).", "r²SCAN+U single point with independent-particle optics (42 atoms, 96 k-points, 287 bands, k·p interpolation between the k-points, spin-polarised): 9.3 min on 16 vCPUs (Intel Xeon).", "r²SCAN+U single point with independent-particle optics (42 atoms, 96 k-points, 1 k-point for the optics, 77 empty bands, spin-polarised): 3.6 min on 16 vCPUs (Intel Xeon).", "Together these used 4.0 vCPU-hours."]}}